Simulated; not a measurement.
{"formula": "MgS", "space_group": "Fm-3m", "property": "the optical frequencies, with the atoms that move in each", "method": {"name": "lattice dynamics at Γ, starting from the crystal as relaxed in r²SCAN", "program": "our DFT code", "run_in": "r²SCAN", "as_run": ["Our DFT code calculated the vibrations at Γ by perturbation theory in r²SCAN, for the relaxed crystal."], "in_general": "The harmonic frequencies at the zone centre of the primitive cell are calculated in the ground state's own method and magnetic order, for a metal or an insulator. They leave out the longitudinal shift, anharmonicity and the rest of the zone, so they can't show that a crystal is stable. Against 15 or more crystals' measurements, r²SCAN's and HSE06's highest frequency was typically 2 or 3% off, more if soft. Our DFT code gives the force constants, or VASP the forces on displaced atoms, from which our own scripts take them. The scripts impose the crystal's symmetry and the acoustic sum rule, and find the modes."}, "notes": ["Our DFT code calculated the vibrations at Γ by perturbation theory in r²SCAN, for the relaxed crystal."], "values": {"lowest_optical_vibration_at_Γ_in_cm⁻¹": 236, "highest_vibration_at_Γ_without_the_longitudinal_shift_in_cm⁻¹": 236}, "structure": {"cell": {"a": 5.204}, "sites": [["Mg", "4a", 0, 0, 0], ["S", "4b", 0.5, 0.5, 0.5]], "relaxed_in": "r²SCAN", "starting_structure": "a measured one from the Crystallography Open Database"}, "notes_on_the_results": {"notes": ["Optical vibrations at Γ in cm⁻¹: 236 (×3). Its kinetic energy is 57% Mg and 43% S. In a polar crystal these are the transverse frequencies.", "Each element's frequency in cm⁻¹, if one of its atoms moved in every primitive cell, all in step, with the other atoms held, as a root mean square over sites and directions: Mg 178 and S 155. That leaves out the forces between an atom and its own copies, the nearest 3.7 Å away, so an atom that moved alone could be far faster. The root mean square of all the frequencies at Γ, with the three acoustic ones as zero, is 167 cm⁻¹."]}, "run_times": {"this_calculation": ["Our DFT code, r²SCAN DFPT Γ-point phonons with their ground state (2 atoms, 6×6×6 k-mesh): 3 s on 4 vCPUs (AMD EPYC)."]}}